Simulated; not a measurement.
{"formula": "La2Rh6B", "space_group": "Fm-3m", "property": "optical response and colour of a metal", "method": {"name": "r²SCAN", "program": "dft", "known_error": "In our tests on 21 metals, its reflectance near 633 nm missed the measured one by 4 percentage points in the median, but by 19 to 28 in copper, TiN and AuAl₂, and in an earlier test by 38 in VN."}, "notes": ["The spectrum is that of independent particles, without local fields or spin–orbit coupling. The free electrons' damping isn't calculated, but taken as 0.1 eV. The transitions between bands are smeared by 0.1 eV, and their lifetimes, which would smooth peaks and dips, are left out.", "A reflectance is a flat surface's at normal incidence, and the colour is that of its mirror reflection in daylight. They and ε are means over polarisations. The film is free-standing and has that mean ε, and the sunlight is AM1.5G. The sphere is far smaller than the wavelength, and a value for a range is a mean over photon energy. The dip is the lowest clear local minimum from 390 to 750 nm, and its place is only rough.", "r²SCAN misplaces the f levels of La, so the transitions from or to them are unreliable.", "The lowest plasmon is taken as the first energy at which ε₁ rises through zero with an ε₂ under 2, or under 5 if that zero is sharp. The strongest peak of energy loss can lie far higher. Over 8 eV ε₁ often grazes zero, so the plasmon can be many eV wide, and another zero could have counted. Its energy hasn't been tested against measurement."], "structure": {"cell": {"a": 8.351}, "sites": [["La", "8c", 0.25, 0.25, 0.25], ["Rh", "24e", 0.2559, 0, 0], ["B", "4a", 0, 0, 0]], "relaxed_in": "r²SCAN", "starting_structure": "a calculated one from the Alexandria database"}, "values": {"unscreened_plasma_energy_of_free_electrons_eV": 5.4, "lowest_plasmon_eV": 11.99, "interband_onset_eV": null, "reflectance_percent": {"450 nm": 36, "550 nm": 51, "633 nm": 49, "650 nm": 51}, "permittivity_at_633_nm": {"ε1": -0.47, "ε2": 15}, "dip_in_reflectance": {"wavelength_nm": 430, "reflectance_percent": 33}, "interband_ε2": {"0.5 eV": 53, "0.75 eV": 34, "1 eV": 21, "1.25 eV": 27, "1.5 eV": 26, "2 eV": 15, "3 eV": 9.5, "5 eV": 16}, "plasmonic_quality_−ε1/ε2_at_633_nm": 0.03, "colour_CIELAB": {"L*": 77, "a*": -9, "b*": 12, "C*": 14}, "sunlight_absorbed_by_an_opaque_piece_percent": 41, "daylight_through_a_10_nm_film_percent": 27, "absorption_of_a_small_sphere_in_water_um2_per_um3": {"400 to 700 nm": 18, "700 to 1350 nm": 5.8}, "mean_interband_ε2_from_800_to_2500_nm": 30}, "ground_state": {"method": "r²SCAN", "program": "dft", "energy_above_hull_meV_per_atom": 34, "magnetic_order": "none"}, "notes_on_the_results": {"notes": ["The mean ε₁ first rises through zero at 1.98 eV, but with an ε₂ of 15 that is too damped to count as a plasmon. The lowest zero that is sharp, or has little loss, is the plasmon at 11.99 eV.", "Up to 8 eV, the mean ε₂ of the transitions between bands has local peaks of 31 at 1.4 eV and 17 at 4.7 eV. It is already over 1 at 0.3 eV, the lowest energy that is looked at, so no onset is given. A clear window, in which it stays under 1 just above the plasmon, is looked for only where the plasmon lies under 5 eV.", "Between 0.5 and 5 eV, a small sphere of it in water absorbs with its most prominent peak at 2.69 eV, where its cross-section for each volume is 31 μm² per μm³ and ε is −1.0 + 8.5i. The sphere's plasmon needs ε₁ near −3.5 and a small ε₂."]}, "run_times": {"this_property": ["r²SCAN single point with independent-particle optics (9 atoms, 432 k-points, 164 bands, k·p interpolation between the k-points): 70 s on 4 vCPUs (AMD EPYC)."]}}